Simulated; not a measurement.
{"formula": "TaBO4", "space_group": "I4_1/amd", "property": "band gap", "method": {"name": "HSE06, without phonons or spin–orbit coupling, but for the values that name the coupling", "program": "dft", "known_error": "In our tests on 35 oxides of early transition metals to which it gave over 4 eV, HSE06's gap was always wider than the measured one, mostly an edge of absorption, by 1.0 eV on average."}, "notes": ["HSE06's band edges were sought on its k-mesh, at points where the ground state's bands lie at or near their edges, and where its own levels pointed to a narrower gap. So a place that symmetry doesn't fix is usually taken from those bands, and is only rough.", "The change that spin–orbit coupling makes to the gap is from HSE06 made self-consistent with it.", "Coordinates of k are in the reciprocal axes of the conventional cell."], "values": {"band_gap_eV": 5.25, "gap_type": "indirect", "valence_top_at": "near k = (0, 0, 0.2)", "conduction_bottom_at": "near k = (0.17, 0.17, 0)", "least_direct_gap_eV": 5.29, "least_direct_gap_at": "Γ", "band_gap_with_spin_orbit_eV": 5.25, "least_direct_gap_with_spin_orbit_eV": 5.3}, "structure": {"origin_choice": 2, "cell": {"a": 6.223, "c": 5.481}, "sites": [["Ta", "4a", 0, 0.75, 0.125], ["B", "4b", 0, 0.25, 0.375], ["O", "16h", 0, 0.0715, 0.1997]], "relaxed_in": "r²SCAN", "starting_structure": "a measured one from the Crystallography Open Database"}, "ground_state": {"method": "r²SCAN", "program": "dft", "energy_above_hull_meV_per_atom": 0, "band_gap_eV": 4.04, "band_gap_with_spin_orbit_eV": 4.04, "magnetic_order": "none"}, "run_times": {"this_property": ["HSE06 single point with band energies, 3 runs (12 atoms): from 12 s (45 k-points, bands at 1 k-point) to 26 s (45 k-points, bands at 2 k-points) on 16 vCPUs, summing to 50 s.", "HSE06+SOC single point with band energies (12 atoms, 32 k-points, bands at 2 k-points): 92 s on 16 vCPUs (Intel Xeon).", "Together these used 38 vCPU-minutes."]}}